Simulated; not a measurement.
{"property": "how strain changes a point defect's energies", "host": "hcp Ti", "formula": "Ti", "defect": "Ru on a site of Ti", "symbol": "Ru_Ti", "method": "Plane-wave PAW DFT, in a supercell of 96 sites with 6×6×4 k-points, Methfessel–Paxton smearing of 0.2 eV and the defect's own symmetry, at 0 K and without vibrations, dispersion or spin–orbit coupling. It started on that site and was rattled and relaxed, and no other site was searched. PBEsol relaxed the atoms to 0.005 eV/Å without strain, and to 0.01 at each strain of the series. r²SCAN and RPBE each moved the atoms again, without strain. Each method has its own lattice and elastic constants, and its cutoff's middle is 390 eV in PBEsol, 450 eV in r²SCAN and 390 eV in RPBE. Each relaxed cell was searched for lower electronic states of that symmetry. A strained one starts from the unstrained structure and magnetic order, so another form may come lower under strain. Dipoles come from the stress less the perfect supercell's, averaged over the defect's own symmetry.", "known_error": "On about 4×4×4 k-points the main method (PBEsol, or RPBE in Fe, Co and Ni) missed 63 measured volumes of solutes and vacancies in elemental metals by just over 25% of their mean size on average, with every clear sign right, which narrowly fails a mark that was set beforehand. It was worst in iron and for both vacancies that were checked, whose contractions came out about twice the measured ones. No compound was checked. The series' departures from straight lines depend on the k-mesh, and are unsure.", "definitions": "Strain and stress are positive in tension. The conventional cell's a lies along x and its b in the plane of x and y, and tensors are listed as xx, yy, zz, yz, xz and xy. The elastic dipole is minus the formation energy's slope in the strain, with the atoms' chemical potentials fixed. The relaxation volume is that energy's slope in the pressure, where 1 Å³ is 6.24 meV/GPa. It's the crystal's change of volume at a fixed number of sites. An atom's listed neighbours are only its nearest, and may leave out bonds that are over about a tenth longer. Under biaxial strain the crystal is a film on the named plane with a free face, and under uniaxial stress a bar along the named direction with free sides, both by linear elasticity. Slopes are for the printed orientation under each equivalent plane or direction. The series takes at each sign the one that lowers the energy most, as if the defect could turn.", "notes": ["In this host the slopes under biaxial strain or uniaxial stress may depend on the k-mesh. In three of eight repeats on a finer k-mesh in non-cubic metals, a single defect's slope under biaxial strain or uniaxial stress moved by 12 to 17%, while its volume held."], "host_crystal": {"space_group": "P6_3/mmc", "a_b_c_Å": {"PBEsol": [2.901, 2.901, 4.589], "r²SCAN": [2.935, 2.935, 4.637], "RPBE": [2.967, 2.967, 4.695]}, "volume_per_atom_Å3": {"PBEsol": 16.72, "r²SCAN": 17.3, "RPBE": 17.89}, "bulk_modulus_GPa": {"PBEsol": 120, "r²SCAN": 118, "RPBE": 106}, "elastic_constants_in_PBEsol_GPa": {"C11": 178, "C12": 95, "C13": 82, "C33": 201, "C44": 41, "C66": 41}}, "structure_in_PBEsol": {"point_group_within_0.04_Å": "mm2", "in_words": "One Ru has 2 Ti at 2.53 Å and 4 Ti at 2.69 Å, and lies 0.53 Å from a site of Ti, which in the perfect crystal has 12 neighbours at a mean 2.87 Å.", "nearest_atoms_Å": ["Ru 0.00 0.00 0.00", "Ti -1.04 2.30 0.00", "Ti -2.52 -0.25 0.00", "Ti 0.51 1.38 2.24", "Ti -0.94 -1.14 2.24", "Ti 0.51 1.38 -2.24", "Ti -0.94 -1.14 -2.24"]}, "elastic_dipole_eV": {"PBEsol": [-5.9, 0.0, -4.6, 0.0, 0.0, 5.1], "r²SCAN": [-5.4, -0.3, -4.7, 0.0, 0.0, 4.5], "RPBE": [-4.6, -0.2, -4.1, 0.0, 0.0, 3.8]}, "relaxation_volume_Å3": {"PBEsol": -4.6, "r²SCAN": -4.7, "RPBE": -4.5}, "slopes_of_the_formation_energy": {"meV_per_%_of_biaxial_strain": {"(0 0 1)": {"PBEsol": 21, "r²SCAN": 21, "RPBE": 17}}, "meV_per_%_of_strain_under_uniaxial_stress": {"[1 0 0], [0 1 0]": {"PBEsol": 48, "r²SCAN": 42, "RPBE": 36}, "[1 1 0]": {"PBEsol": -78, "r²SCAN": -65, "RPBE": -56}}}, "agreement_of_the_methods": "Each of the defect's volumes and slopes has 3 methods. Of the 4 that aren't close to zero, they agree on every sign, and their range is a median 22% of the largest size.", "series_in_PBEsol": {"hydrostatic_pressure": {"volume_change_%": [-1.5, 0.0, 1.5], "pressure_GPa": [1.85, 0.0, -1.74], "defect": {"change_in_formation_energy_meV": [-53, 0, 51], "mean_distance_from_Ru_to_its_6_nearest_Ti_Å": [2.625, 2.632, 2.638]}}, "biaxial_strain_on_(0 0 1)": {"strain_%": [-2.0, -1.0, 0.0, 1.0, 2.0], "stress_GPa": [-4.26, -2.1, 0.0, 2.02, 3.93], "volume_change_per_unit_strain": 1.18, "defect": {"change_in_formation_energy_meV": [-66, -27, 0, 14, 11], "mean_distance_from_Ru_to_its_6_nearest_Ti_Å": [2.649, 2.64, 2.632, 2.624, 2.615]}}, "uniaxial_stress_along_[1 0 0]_unless_another_is_named": {"strain_%": [-1.0, 0.0, 1.0], "stress_GPa": [-1.24, 0.0, 1.11], "volume_change_per_unit_strain": 0.34, "defect": {"direction": ["[1 0 0]", null, "[1 1 0]"], "change_in_formation_energy_meV": [-56, 0, -83], "mean_distance_from_Ru_to_its_6_nearest_Ti_Å": [2.635, 2.632, 2.629]}}}, "run_times": ["PBEsol relaxation, in the DFT code (96 atoms): 49 s on 32 vCPUs (AMD EPYC).", "PBEsol relaxation and search for lower states of the perfect supercell, in the DFT code (96 atoms): 93 s on 32 vCPUs (AMD EPYC).", "PBEsol relaxation and search for lower states, in the DFT code (96 atoms): 628 s on 32 vCPUs (AMD EPYC).", "PBEsol relaxations and searches for lower states under strain of the perfect supercell, in the DFT code, 4 runs (96 atoms): 123 to 319 s each on 32 vCPUs (AMD EPYC).", "PBEsol relaxations and searches for lower states under strain, in the DFT code, 3 runs (96 atoms): 727 to 1,377 s each on 32 vCPUs (AMD EPYC).", "r²SCAN relaxation and search for lower states of the perfect supercell, in the DFT code (96 atoms): 90 s on 32 vCPUs (AMD EPYC).", "r²SCAN relaxation and search for lower states, in the DFT code (96 atoms): 1,540 s on 32 vCPUs (AMD EPYC).", "RPBE relaxation and search for lower states of the perfect supercell, in the DFT code (96 atoms): 54 s on 32 vCPUs (AMD EPYC).", "RPBE relaxation and search for lower states, in the DFT code (96 atoms): 571 s on 32 vCPUs (Intel Xeon)."]}